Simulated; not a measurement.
{"material": "amorphous Al₆₂B₂₀Si₁₁Ca₇ oxide", "family": "silicate glasses and oxynitrides", "design": {"base": "Al", "second": "Si", "second_percent": 11, "third": "Ca", "third_percent": 7, "fourth": "B", "fourth_percent": 20, "nitrogen": 0}, "nominal_atomic_percent": {"Al": 24.6, "B": 7.94, "Ca": 2.78, "O": 60.32, "Si": 4.37}, "method": "One cell of this glass, which learned potentials quenched from the melt and DFT then relaxed. One cell's values scatter about the glass's. Springs kept the hot anions from pairing. So fast a quench leaves more disorder than a real glass has, and the composition may really crystallise or unmix. VASP then calculated the cells in r²SCAN+rVV10 at one k-point, without spin. A learned potential proposes how the ions follow a strain or a field, and directions in which it slides are pinned. That can leave one cell's modulus a fifth too high. The moduli are Voigt's averages, an upper bound. Neighbours are counted within 1.32 times the cation's usual distance to its three nearest anions, and their means are over the cations. The mean bond length averages each kind of bond's median. The formation energy is from the elements' crystals and molecules, with no correction. The electrons' responses are plain r²SCAN's. The spectrum is of independent electrons on a finer mesh, with the empty bands raised by HSE06's shift. Tauc's line is fitted where α is 30,000 to 200,000 per cm, and no gap is given where it ends well below the cells' lowest transitions. The index is at 633 nm, from ε∞ in a finite field, with that spectrum's dispersion.", "check_against_measurements": {"summary": "Against measurements on dense films and bulk glasses of oxides and oxynitrides, this method's mean error, and its root-mean-square error in a change, were: density 1% low and 5% (45 cases); Young's modulus 18% low and 21% (29 cases); index 1% high and 3% (34 cases); dielectric constant κ 3% low and 37% (76 cases); Tauc gap 13% low and 23% (31 cases, and 1 with no value). Over amorphous materials of all sorts, they were 1% high and 2% for 50 bond lengths, and 1% high and 13% for 53 coordination numbers. No formation energy or thermal conductivity was compared.", "properties": {"density": {"bar": "met", "least_change_taken_as_resolved": "12%"}, "Young's modulus": {"bar": "missed, with an error in a change of 21% (23% among films), against a bar of 11% and 64% for predicting no change", "least_change_taken_as_resolved": "26%"}, "refractive index": {"bar": "missed, with an error in a change of 4.1% among films, against a bar of 3.5% and 19% for predicting no change", "least_change_taken_as_resolved": "7%"}, "dielectric constant κ": {"bar": "missed, with an error in a change of 37% (45% among films), against a bar of 15% and 90% for predicting no change", "least_change_taken_as_resolved": "57%"}, "Tauc gap": {"bar": "missed, with an error in a change of 23%, against a bar of 9% and 39% for predicting no change", "least_change_taken_as_resolved": "26%"}, "mean bond length": {"bar": "missed, with an error in a change of 2.7% among films, against a bar of 2% and 22% for predicting no change", "least_change_taken_as_resolved": "4%"}, "mean coordination number": {"bar": "missed, with an error in a change of 13% (15% among films), against a bar of 10% and 69% for predicting no change", "least_change_taken_as_resolved": "17%"}}}, "atoms_in_the_cell": {"Al": 24, "B": 8, "Ca": 2, "O": 60, "Si": 5}, "density_g_per_cm3": 2.993, "youngs_modulus_gpa": 140.016, "mean_coordination": 4.359, "mean_bond_length_angstrom": 1.79, "formation_energy_ev_per_atom": -3.074, "static_dielectric_constant": 7.58, "refractive_index": 1.649, "tauc_gap_ev": 6.327, "bulk_modulus_gpa": 107.795, "shear_modulus_gpa": 54.544, "electronic_dielectric_constant": 2.683, "hse06_gap_between_levels_at_gamma_ev": 6.217, "failures": [], "structure_from_the_learned_potential": {"cubic_cell_side_angstrom": 10.199, "positions_angstrom": {"Al": [[4.089, 9.143, 0.823], [8.751, 3.72, 3.717], [2.727, 6.491, 9.941], [1.44, 3.941, 6.19], [8.718, 8.156, 0.628], [5.613, 3.211, 7.062], [3.106, 1.435, 8.078], [1.313, 9.299, 9.389], [8.308, 0.858, 5.225], [3.878, 8.496, 8.059], [4.105, 4.632, 4.483], [7.598, 1.43, 2.388], [0.596, 1.172, 6.871], [8.037, 3.215, 0.229], [5.916, 3.715, 1.966], [0.02, 5.718, 4.748], [4.985, 1.794, 9.903], [10.199, 5.415, 1.439], [9.312, 0.774, 9.634], [4.866, 7.823, 3.974], [2.32, 1.153, 1.206], [6.821, 5.993, 3.701], [2.893, 4.73, 1.958], [0.445, 6.842, 7.72]], "B": [[2.287, 6.852, 3.848], [4.846, 1.1, 2.817], [5.06, 6.464, 1.58], [8.619, 5.788, 9.482], [1.627, 1.445, 4.19], [7.585, 8.715, 2.974], [0.778, 2.932, 0.839], [8.378, 2.455, 7.564]], "Ca": [[0.603, 9.172, 3.31], [7.451, 5.546, 6.792]], "O": [[4.057, 5.768, 0.952], [1.6, 0.988, 2.922], [8.811, 6.694, 5.224], [7.436, 8.198, 6.586], [9.953, 3.823, 0.669], [4.866, 2.119, 8.162], [6.803, 7.776, 3.644], [5.594, 9.147, 7.892], [5.182, 6.073, 4.474], [5.294, 4.934, 7.362], [4.908, 3.068, 5.39], [0.67, 1.635, 0.468], [3.718, 7.105, 7.055], [9.172, 6.439, 0.429], [0.919, 0.787, 5.158], [8.981, 9.447, 4.87], [5.897, 1.944, 2.616], [8.272, 1.447, 0.791], [0.789, 5.598, 6.533], [4.888, 7.811, 1.947], [8.75, 8.271, 2.377], [5.062, 8.758, 5.41], [2.669, 5.507, 3.624], [3.935, 7.877, 9.725], [9.061, 6.246, 8.287], [0.976, 7.071, 4.106], [7.141, 9.969, 2.842], [7.441, 4.607, 4.527], [9.881, 9.311, 0.114], [1.424, 7.488, 9.04], [0.066, 3.884, 4.981], [10.185, 8.265, 6.829], [7.802, 0.166, 8.712], [4.318, 3.918, 2.802], [1.96, 3.249, 1.506], [2.285, 9.548, 0.758], [8.549, 1.901, 3.847], [6.139, 5.685, 2.022], [2.508, 2.494, 4.589], [9.623, 5.204, 3.05], [7.348, 3.203, 7.092], [7.734, 3.519, 2.104], [4.445, 0.769, 4.053], [3.214, 1.746, 9.895], [6.013, 3.056, 0.303], [4.087, 0.605, 1.799], [3.113, 4.691, 6.064], [1.66, 2.54, 7.302], [0.42, 0.355, 8.383], [5.442, 0.013, 10.123], [1.659, 5.87, 1.127], [9.1, 1.706, 6.607], [2.777, 9.818, 8.328], [3.555, 0.93, 6.426], [7.758, 4.802, 9.615], [3.097, 7.909, 3.77], [6.756, 0.526, 5.927], [8.832, 2.493, 8.833], [7.145, 8.206, 10.065], [2.935, 5.233, 8.702]], "Si": [[3.913, 1.774, 5.171], [8.913, 8.182, 5.878], [6.218, 9.277, 6.328], [6.62, 9.473, 9.233], [3.763, 5.535, 7.36]]}}, "structure_relaxed_by_dft": {"cubic_cell_side_angstrom": 10.203, "positions_angstrom": {"Al": [[4.088, 9.146, 0.825], [8.746, 3.72, 3.726], [2.732, 6.493, 9.945], [1.442, 3.936, 6.187], [8.717, 8.158, 0.623], [5.63, 3.202, 7.052], [3.119, 1.427, 8.076], [1.307, 9.3, 9.39], [8.303, 0.869, 5.238], [3.87, 8.502, 8.057], [4.107, 4.632, 4.484], [7.596, 1.441, 2.395], [0.6, 1.156, 6.872], [8.047, 3.217, 0.236], [5.922, 3.722, 1.959], [0.01, 5.718, 4.753], [4.997, 1.798, 9.9], [10.203, 5.419, 1.447], [9.318, 0.776, 9.647], [4.864, 7.827, 3.98], [2.324, 1.15, 1.201], [6.826, 5.997, 3.717], [2.898, 4.731, 1.96], [0.454, 6.845, 7.712]], "B": [[2.277, 6.857, 3.844], [4.85, 1.094, 2.811], [5.071, 6.471, 1.574], [8.634, 5.789, 9.491], [1.629, 1.444, 4.186], [7.572, 8.727, 2.977], [0.784, 2.933, 0.832], [8.391, 2.458, 7.576]], "Ca": [[0.587, 9.194, 3.314], [7.433, 5.569, 6.829]], "O": [[4.061, 5.773, 0.951], [1.598, 0.995, 2.914], [8.8, 6.7, 5.231], [7.431, 8.221, 6.602], [9.956, 3.829, 0.674], [4.882, 2.121, 8.163], [6.801, 7.778, 3.649], [5.583, 9.164, 7.898], [5.179, 6.076, 4.474], [5.294, 4.92, 7.363], [4.921, 3.07, 5.383], [0.676, 1.635, 0.457], [3.728, 7.105, 7.056], [9.186, 6.447, 0.436], [0.926, 0.777, 5.157], [8.962, 9.459, 4.87], [5.894, 1.95, 2.612], [8.292, 1.445, 0.807], [0.797, 5.6, 6.522], [4.889, 7.82, 1.947], [8.741, 8.292, 2.373], [5.064, 8.769, 5.407], [2.664, 5.505, 3.624], [3.938, 7.881, 9.726], [9.082, 6.238, 8.289], [0.961, 7.077, 4.097], [7.122, 9.982, 2.845], [7.438, 4.606, 4.54], [9.884, 9.311, 0.112], [1.431, 7.488, 9.038], [0.069, 3.876, 4.975], [10.182, 8.272, 6.834], [7.805, 0.171, 8.721], [4.329, 3.926, 2.802], [1.976, 3.246, 1.496], [2.283, 9.547, 0.752], [8.545, 1.906, 3.857], [6.152, 5.689, 2.025], [2.517, 2.49, 4.593], [9.616, 5.206, 3.055], [7.364, 3.216, 7.105], [7.734, 3.514, 2.115], [4.445, 0.768, 4.049], [3.226, 1.735, 9.892], [6.03, 3.059, 0.297], [4.084, 0.599, 1.795], [3.117, 4.683, 6.064], [1.669, 2.527, 7.298], [0.411, 0.354, 8.389], [5.447, 0.013, 10.13], [1.661, 5.871, 1.125], [9.107, 1.699, 6.618], [2.771, 9.82, 8.326], [3.584, 0.922, 6.431], [7.764, 4.807, 9.628], [3.098, 7.911, 3.773], [6.748, 0.549, 5.943], [8.835, 2.49, 8.853], [7.152, 8.19, 10.039], [2.942, 5.232, 8.709]], "Si": [[3.925, 1.771, 5.173], [8.906, 8.191, 5.884], [6.207, 9.299, 6.336], [6.62, 9.477, 9.231], [3.767, 5.531, 7.361]]}}, "run_times": ["melt and quench on the learned potential PET-MAD-S 1.6 (with VASP's single points, to correct its pressure), 6 runs (98 to 99 atoms): 6,541 to 6,922 s each on 4 vCPUs (AMD EPYC).", "r²SCAN+rVV10 relaxation in VASP, 6 runs (98 to 99 atoms): 199 to 462 s each on 16 vCPUs (AMD EPYC, Intel Xeon).", "r²SCAN response to a field in VASP, 4 runs (98 to 99 atoms): 527 to 1,172 s each on 16 vCPUs (AMD EPYC, Intel Xeon).", "r²SCAN+rVV10 force constants in VASP, 4 runs (98 to 99 atoms): 363 to 885 s each on 16 vCPUs (AMD EPYC, Intel Xeon).", "r²SCAN+rVV10 elastic constants in VASP, 6 runs (98 to 99 atoms): 549 to 1,067 s each on 16 vCPUs (AMD EPYC, Intel Xeon).", "HSE06 levels in VASP, 4 runs (98 to 99 atoms): 83 to 137 s each on 16 vCPUs (AMD EPYC, Intel Xeon).", "r²SCAN optical spectrum in VASP, 4 runs (98 to 99 atoms): 462 to 607 s each on 16 vCPUs (AMD EPYC)."]}